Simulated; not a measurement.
{"formula": "PdAgZn4", "space_group": "F-43m", "property": "relaxed structure and formation energy", "method": {"name": "r²SCAN", "program": "dft", "known_error": "On alloys and other crystals with few anions or none in our tests, it missed measured formation enthalpies by 0.05 eV per atom and volumes by 1.5% on average. Its competing phases and elements may have used any of our builds. Put on one zero, their energies agreed within 0.13 meV per atom in nine of ten, but about one magnetic run in fifty ended in another state."}, "notes": ["A learned potential took the relaxation's first steps, and DFT finished it. No distortion of lower symmetry was looked for, except any that an order of spins or orbitals brings, so the crystal may be unstable against one.", "The hull is built from a list of measured and predicted phases of these elements, in the same method. Most of those were relaxed by a learned potential and then loosely by DFT, which in a few left the potential's cell as it was.", "In our tests the cohesive energies of 22 transition metals missed by 0.4 eV per atom on average, and a compound carries its elements' errors in proportion.", "The states at the Fermi level are averaged over about 0.1 eV.", "The formation energy is relative to fcc Pd (ferromagnetic in r²SCAN, unlike the real metal; the moments lower that metal by about 10 meV per Pd atom), fcc Ag and hcp Zn.", "Our list of phases has no other structure of this formula, so none was compared."], "values": {"formation_energy_eV_per_atom": -0.185, "energy_above_hull_meV_per_atom": 82, "cohesive_energy_eV_per_atom": 2.33, "band_gap_eV": 0.0, "states_at_fermi_level_per_eV_per_atom": 0.3, "unenhanced_sommerfeld_coefficient_mJ_per_K2_per_mol_of_atoms": 0.71, "density_g_per_cm3": 9.15, "volume_Å3_per_atom": 14.39, "magnetic_order": "none", "dimensions_of_bonding": 3, "is_polar": false, "nearest_neighbours_Å": {"Zn–Zn": 2.48, "Ag–Zn": 2.91, "Pd–Zn": 2.91}, "neighbours": {"Pd": "12 Zn at 2.91 Å and 4 Ag at 3.04 Å", "Ag": "12 Zn at 2.91 Å and 4 Pd at 3.04 Å", "Zn": "6 Zn at 2.48 Å, 3 Pd at 2.91 Å and 3 Ag at 2.91 Å [icosahedron]"}, "lowest_mixture_of_other_formulas": [{"formula": "PdZn3", "space_group": "I4/mmm", "share_of_atoms": 0.667, "formation_energy_eV_per_atom": -0.376, "structure_is_from": "the Materials Project"}, {"formula": "Ag6Zn7", "space_group": "R-3m", "share_of_atoms": 0.271, "formation_energy_eV_per_atom": -0.052, "structure_is_from": "Alexandria"}, {"formula": "Ag2Zn", "space_group": "P-62m", "share_of_atoms": 0.062, "formation_energy_eV_per_atom": -0.038, "structure_is_from": "Alexandria"}], "energy_above_that_mixture_meV_per_atom": 82}, "structure": {"cell": {"a": 7.015}, "sites": [["Pd", "4a", 0, 0, 0], ["Ag", "4c", 0.25, 0.25, 0.25], ["Zn", "16e", 0.6252, 0.6252, 0.6252]], "relaxed_in": "r²SCAN", "before_relaxation": {"source": "a calculated one from the Alexandria database", "space_group": "F-43m", "cell": {"a": 7.112}, "sites": [["Pd", "4a", 0, 0, 0], ["Ag", "4c", 0.25, 0.25, 0.25], ["Zn", "16e", 0.6253, 0.6253, 0.6253]]}}, "notes_on_the_results": {"notes": ["No lower state came from starting with parallel or opposed spins."]}, "run_times": {"relaxation_and_ground_state": ["The learned potential PET-MAD, first guess at the structure, which DFT may not use (6 atoms): 12 s on 4 vCPUs (Intel Xeon).", "r²SCAN single point, 10 runs: from 6 s (6 atoms, 432 k-points, light settings) to 32 s (12 atoms, 256 k-points, spin-polarised, light settings) on 4 vCPUs (Intel Xeon), summing to 2.4 min.", "r²SCAN relaxation (6 atoms, 432 k-points, 5 steps): 12 s on 4 vCPUs (Intel Xeon).", "r²SCAN single point with band energies (6 atoms, 8×8×8 k-mesh, bands at 96 k-points): 16 s on 4 vCPUs (Intel Xeon).", "Together these used 12 vCPU-minutes."]}}